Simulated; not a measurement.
{"formula": "KCdAu3(CN)6", "space_group": "P312", "property": "orbital make-up of the electronic states", "method": {"name": "r²SCAN, with Löwdin's projections of the states", "program": "our DFT code", "known_error": "In our tests on 61 crystals, our DFT code and VASP agreed within 0.05 eV on a centre and 1 point on a share nine times in ten, but another choice of orbitals often changes a share by 10 to 60% of itself, and typically moves a centre by 0.1 eV, or by 0.3 for an early metal's d and 0.7 for a metal's p."}, "notes": ["Our DFT code projects the states on free atoms' orbitals, made orthogonal by Löwdin's method, and our own script averages over energy, so counts and shares are approximate.", "A shell's centre is the mean energy of the middle 80% of its filled states, over all its element's atoms, and its marks are the means around their 10% and 90% points. Its count includes its share of the bonds, so a formally empty shell has one too.", "What a shell has below the lowest energy that is counted, as in the 2s bands of N, O and F, is left out, so its count can be short.", "In our tests against measurement (in arXiv:1505.05245 and arXiv:2007.11150), r²SCAN put the d states of Zn and Cd 1.6 to 3.2 eV too high.", "Energies are from the valence-band top, and states are counted down to −12 eV, or −17 for K 3p and Cd 4d. A shell may have gaps between its marks, so its centre is a mean and needn't be a level. Weight in a distant band can pull a mark far out, and the centre too.", "The shares of the highest filled and the lowest empty state are means over any states that are degenerate with them. Those within 0.3 eV can differ, since a flatter band nearby can outweigh that state.", "These states are calculated without spin–orbit coupling, which would split Au 5d.", "The remaining notes are on the crystal's structure and ground state.", "The gap in r²SCAN is typically 20 to 30% too narrow, by our tests.", "With spin–orbit coupling a gap in r²SCAN is usually too narrow, so it needn't be nearer the real one than the gap without."], "caution": "Some of these results are doubtful; see the notes after them.", "structure": {"cell": {"a": 6.833, "c": 8.27}, "sites": [["K", "1a", 0, 0, 0], ["Cd", "1c", "1/3", "2/3", 0], ["Au", "3k", 0.8296, 0.1704, 0.5], ["C", "6l", 0.3366, 0.0257, 0.2921], ["N", "6l", 0.0633, 0.392, 0.1707]], "relaxed_in": "r²SCAN", "starting_structure": "a measured one from the Crystallography Open Database"}, "values": {"filled_shells": {"K 3p": {"electrons_per_atom": 6.0, "centre_eV": -12.4, "lower_mark_eV": -12.4, "upper_mark_eV": -12.4}, "Cd 4d": {"electrons_per_atom": 9.9, "centre_eV": -7.05, "lower_mark_eV": -7.9, "upper_mark_eV": -4.7}, "Au 5d": {"electrons_per_atom": 9.5, "centre_eV": -2.69, "lower_mark_eV": -5.5, "upper_mark_eV": -1.6}, "C 2p": {"electrons_per_atom": 2.5, "centre_eV": -3.99, "lower_mark_eV": -7.5, "upper_mark_eV": -2.4}, "N 2p": {"electrons_per_atom": 3.7, "centre_eV": -3.61, "lower_mark_eV": -6.5, "upper_mark_eV": -2.0}}, "shares_within_0.3_eV_of_the_valence_band_top_percent": {"Au 5d": 52, "C 2p": 7, "N 2p": 3, "the rest": 38}, "shares_within_0.3_eV_of_the_conduction_band_bottom_percent": {"N 2p": 29, "C 2p": 28, "Au 5d": 1, "the rest": 42}, "shares_of_the_highest_filled_state_percent": {"Au 5d": 52, "C 2p": 8, "N 2p": 3, "the rest": 37}, "shares_of_the_lowest_empty_state_percent": {"N 2p": 30, "C 2p": 28, "the rest": 42}}, "ground_state": {"method": "r²SCAN", "program": "our DFT code", "energy_above_hull_meV_per_atom": 248, "magnetic_order": "none"}, "notes_on_the_results": {"notes": ["The highest energy at which K 3p holds most of the states is −12.38 eV, and the next band begins 3.40 eV above that.", "The rest of the states lies in shells that aren't named, such as most elements' outer s, or in no orbital, as between the atoms. At the conduction-band bottom it is so large that the named shells are a poor description. Most metals' empty p shells aren't projected on, so their neighbours' counts and shares take in part of that weight."]}, "run_times": {"this_property": ["Our DFT code, r²SCAN single point with density of states (17 atoms, 75 k-points, 700-point k-mesh for the density of states): 28 s on 16 vCPUs (AMD EPYC)."]}}